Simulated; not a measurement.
{"formula": "Ga2AsP", "space_group": "P-4m2", "property": "vacancy", "of": {"defect": "As vacancy", "charge": 0}, "method": {"name": "r²SCAN supercell, relaxed in a fixed cell", "program": "dft", "known_error": "In 25 pure metals the vacancy's energy was 0.3 eV from the measured one on average and up to 1.1 eV off, and five vacancies other than O's in compounds with a gap were 0.2 to 1.1 eV too low; no alloy or metallic compound was checked, and of magnetic compounds only two oxides, whose O vacancies were 0.3 and 0.9 eV too high."}, "notes": ["It is in a supercell of 64 atoms that repeats every 11.1 Å.", "In the compound the chemical potential of As is at most its element's, and wherever it is lower, the vacancy costs less by as much.", "Only the neutral defect was calculated, though in a crystal with a gap a charged one may cost less.", "The remaining notes are on the crystal's structure and ground state.", "The gap in r²SCAN is typically 20 to 30% too narrow, by our tests."], "values": {"formation_energy_with_its_atom_put_in_its_element_eV": 3.73, "the_same_with_no_atom_moved_eV": 4.27, "element_as": "black As (space group Cmce, not its usual form)", "change_of_net_moment_muB": 1.0}, "structure": {"cell": {"a": 3.929, "c": 5.559}, "sites": [["Ga", "2g", 0, 0.5, 0.2585], ["As", "1a", 0, 0, 0], ["P", "1c", 0.5, 0.5, 0.5]], "relaxed_in": "r²SCAN", "starting_structure": "an ordered model of a disordered alloy, made by putting other elements into a structure from the Materials Project or the Crystallography Open Database and relaxing it with the learned potential PET-OMat"}, "ground_state": {"method": "r²SCAN", "program": "dft", "energy_above_hull_meV_per_atom": 8, "magnetic_order": "none"}, "notes_on_the_results": {"notes": ["Relaxing moves the nearest atoms: 4 Ga by 0.27 Å inwards on average. The distances that shorten by 0.4 Å or more, to under 3.6 Å, are 2 Ga–Ga from 3.93 to 3.23 Å.", "The crystal's gap in r²SCAN is 1.55 eV, and the vacancy leaves 1.0 electrons in it, about 0.3 eV above the valence band, and 1.0 empty states in it, about 0.7 eV above the valence band, and 2.0 empty states in it, about 1.2 eV above the valence band (from 1.0 to 1.5 eV in this cell). Further empty levels lie down to about 0.3 eV under the conduction band.", "A learned potential (PET-OMat) gave DFT its first guess, and found no other low minimum by pushing the atoms around this vacancy. From the undistorted crystal, DFT reached the same energy."]}, "run_times": {"this_property": ["The learned potential PET-OMat, relaxations of a supercell with a vacancy (63 atoms, 1 defect position): 33 s on 16 vCPUs (AMD EPYC).", "r²SCAN relaxation in a fixed cell, 5 runs (4 k-points): from 27 s (63 atoms, 7 steps) to 50 s (63 atoms, spin-polarised, 4 steps) on 16 vCPUs (AMD EPYC), summing to 3.0 min.", "r²SCAN single point, 7 runs: from 3 s (4 atoms, 64 k-points) to 1.7 min (63 atoms, 4 k-points, spin-polarised) on 4 vCPUs, summing to 6.8 min.", "r²SCAN single point (63 atoms, 3×3×3 k-mesh, spin-polarised): 85 s on 16 vCPUs (AMD EPYC).", "Together these used 1.8 vCPU-hours.", "Its runs, timed or not, include those on the perfect crystal, but not any shared ones behind its element's energy."]}}